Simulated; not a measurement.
{"formula": "C14H11IN2S", "space_group": "P-1", "property": "Bader charges", "method": {"name": "r²SCAN+rVV10, with Bader's analysis of the density", "program": "our DFT code", "known_error": "In our tests on over 100 crystals, our DFT code's and VASP's mean charges of an element differed by 0.01 e in the median, and by about 0.3 e at most, in perchlorates, where our DFT code's match a calculation with all the electrons."}, "notes": ["Sites are numbered by element in the order of the structure's list, and are given only where an element's atoms differ by 0.05 e or more.", "A Bader charge is not an oxidation state: in a salt it's usually smaller, and in an alloy it also counts how the atoms share the space.", "Our own script averages the atoms' charges, and gives any maximum of the density on a bond between two like atoms of a non-metal or metalloid to those atoms.", "The values leave out spin–orbit coupling.", "The remaining notes are on the crystal's structure and ground state.", "In a crystal of molecules, the gap in r²SCAN+rVV10 was typically 35 to 45% narrower than by G₀W₀ in our tests."], "values": {"mean_charges_e": {"C": 0.11, "H": 0.07, "N": -1.3, "S": 0.14, "I": 0.13}, "charges_of_unlike_sites_e": {"C1": -0.05, "C2": -0.03, "C3": -0.15, "C4": -0.04, "C5": -0.04, "C6": 0.0, "C7": -0.04, "C8": 0.51, "C9": 0.2, "C10": 0.0, "C11": 0.95, "C12": 0.47, "C13": -0.22, "C14": 0.0, "H1": 0.06, "H2": 0.06, "H3": 0.04, "H4": 0.08, "H5": 0.04, "H6": 0.04, "H7": 0.04, "H8": 0.07, "H9": 0.07, "H10": 0.12, "H11": 0.14, "N1": -1.25, "N2": -1.35}, "mean_basin_volumes_Å3": {"C": 10.5, "H": 6.6, "N": 12.8, "S": 26.1, "I": 44.3}}, "structure": {"cell": {"a": 7.645, "b": 8.108, "c": 11.041, "alpha": 92, "beta": 95.41, "gamma": 109.53}, "sites": [["C", "2i", 0.0266, 0.2113, 0.3668], ["C", "2i", 0.0185, 0.783, 0.8523], ["C", "2i", 0.0184, 0.7128, 0.2017], ["C", "2i", 0.0797, 0.2902, 0.26], ["C", "2i", 0.1263, 0.943, 0.6393], ["C", "2i", 0.1721, 0.9383, 0.8593], ["C", "2i", 0.2246, 0.017, 0.7513], ["C", "2i", 0.2717, 0.0273, 0.9756], ["C", "2i", 0.2886, 0.9591, 0.0892], ["C", "2i", 0.4056, 0.5701, 0.7218], ["C", "2i", 0.4334, 0.2504, 0.098], ["C", "2i", 0.4414, 0.1177, 0.2896], ["C", "2i", 0.4575, 0.7209, 0.655], ["C", "2i", 0.4611, 0.5844, 0.8447], ["H", "2i", 0.0269, 0.2785, 0.0653], ["H", "2i", 0.0227, 0.4208, 0.7696], ["H", "2i", 0.0399, 0.805, 0.2805], ["H", "2i", 0.0901, 0.2748, 0.8652], ["H", "2i", 0.1043, 0.2701, 0.454], ["H", "2i", 0.17, 1.0053, 0.5566], ["H", "2i", 0.2012, 0.4082, 0.2636], ["H", "2i", 0.3434, 0.1376, 0.757], ["H", "2i", 0.3246, 0.4437, 0.6759], ["H", "2i", 0.3986, -0.0024, 0.3356], ["H", "2i", 0.4258, 0.4695, 0.8974], ["N", "2i", 0.3612, 0.2041, 0.9825], ["N", "2i", 0.391, 0.1048, 0.1673], ["S", "2i", 0.2349, 0.7468, 0.1345], ["I", "2i", 0.3838, 0.6993, 0.4664]], "relaxed_in": "r²SCAN+rVV10", "starting_structure": "a measured one from the Crystallography Open Database"}, "ground_state": {"method": "r²SCAN+rVV10", "program": "our DFT code", "energy_above_hull_meV_per_atom": 249, "magnetic_order": "none"}, "notes_on_the_results": {"notes": ["The remaining notes are on the crystal's structure and ground state.", "Its volume ends 6% smaller than in the measured structure from which it began. The calculation leaves out thermal and zero-point expansion."]}, "run_times": {"this_property": ["Our DFT code, r²SCAN+rVV10 single point with Bader charges (58 atoms, 75 k-points): 58 s on 16 vCPUs (Intel Xeon)."]}}